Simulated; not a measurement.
{"title": "Diffusion of Au through ZrC, by Zr vacancies", "series": ["Au in conducting carbides, on a metal's site", "Guests in ZrC, on the Zr site"], "method": "Plane-wave PAW DFT in our DFT code, in a neutral periodic cell of the ideal crystal, of fixed size, at 0 K, with no zero-point energy or spin–orbit coupling. The learned potentials PET-MAD-S 1.6 and PET-OMat-S 1.0 proposed starting structures, and give none of the values. r²SCAN relaxed them with quicker settings: a 2×2×2 k-mesh, a smearing of 0.2 eV, coarser grids, larger cores for a host's late metals, and plane waves that fade out around 390 eV. r²SCAN's energies are single points at those structures, on a 5×5×5 mesh (interpolated from a coarser one) with that cutoff at 450 eV and a search for lower electronic and magnetic states, and are extrapolated from a smearing of 0.1 eV to none. PBEsol, RPBE and optB86b-vdW gave single points on the coarse mesh, with spin only where r²SCAN has moments and with those structures stretched to each one's own lattice, and take r²SCAN's correction for the mesh.", "search": "As the barrier was high, each potential led a search of its own. In the one that is kept, the potential found 198 forms and tried 568 paths between them. Over both, r²SCAN made 112 relaxations, screened the saddles that could matter by single points, and made 91 climbing-image elastic bands, from bent starts. No saddle's vibrations were calculated. The search allows one vacancy, within 6.0 Å of the guest, and at most one host atom on a wrong site, so it leaves out clusters of vacancies. This is diffusion through the perfect lattice, while in a real film grain boundaries are often much faster.", "definitions": "The migration barrier is the highest saddle of the lowest path found on which the guest can travel without end, over the defect's lowest form. The pair has to travel as a whole, so the vacancy must also get round the guest, or leave it and come back. A binding energy is positive where the two attract. The activation energies are the highest saddle over the lone guest on its site, with and without the cost of making the vacancy, and hold at low temperature while few guests are paired. But where a vacancy costs less than the binding energy, most guests on these sites are paired in equilibrium, so the one with equilibrium vacancies counts from the pair, and equals the migration barrier. Clusters aren't allowed for. A guest that prefers another sort of site has to pay that difference too. A removed host atom goes to a reservoir at either of two limits. Each is where the host meets that pure element (hexagonal close-packed Zr; diamond) or, if that comes first, where the other element's vacancies cost nothing. Each method has its own limits, which are named as in r²SCAN. These are outer bounds, which ignore antisites, the host's other compounds and any that the guest would form. A relaxation volume is by how much the defect would swell a free crystal, and directions are on the conventional cell's three axes.", "known_errors": "Against measurements, the main method's activation energies with equilibrium vacancies, taken at a pure element's chemical potential or midway between the two and not at these records' narrower limits, were 51% off on average (2.25 eV, and at worst 101% too high, for Mo in MoSi₂) for 10 cases in TiC, ZrC, NbC, NiAl, MoSi₂, TiSi₂, CoSi₂ and TiN, and 9 were too high. That misses our mark for the values. The other functionals erred alike. The cell's size and the search's limits explain a part. The rest, which wasn't tested, is probably that real samples are off stoichiometry, and diffuse by clusters of defects or along boundaries. So diffusion in a real film may be many decades faster. The barrier wasn't checked apart from the other terms. In tests, a final mesh 1.6 times as dense moved 9 barriers by 0.01 eV on average (0.4% of their size, and 0.03 eV at most), and 21 vacancies' formation energies by 0.03 eV on average (1.4% of their size, and 0.13 eV at most). Cells of twice the size moved 14 barriers by 0.09 eV on average (3.0% of their size, and 0.39 eV at most), and 12 vacancies' formation energies by 0.07 eV on average (2.3% of their size, and 0.29 eV at most). VASP in our DFT code's place moved 7 barriers by 0.01 eV on average (0.3% of their size, and 0.02 eV at most), and 4 vacancies' formation energies by 0.01 eV on average (0.3% of their size, and 0.02 eV at most). The search can miss a lower path or form. Of 53 routes that a test searched again, twice as hard and with other potentials, 4 ended with a saddle or a resting form over 0.1 eV lower, and 2 with one that much higher, by up to 23% of the barrier. Binding energies are less sure in proportion. The denser mesh moved 7 of them by 0.03 eV on average (9% of their size, and 0.06 eV at most), and the larger cells moved 10 by 0.04 eV (10%, and 0.14 eV at most).", "doubts": ["Some of these results are doubtful; see the notes after them."], "host": {"name": "ZrC", "structure": "rock salt", "space_group": "Fm-3m (225)", "r²SCAN lattice constants, Å": [4.712, 4.712, 4.712], "r²SCAN bulk modulus, GPa": 230, "supercell": "128 sites, at least 13.33 Å from their images", "formation energy, eV per atom": {"r²SCAN": -1.06, "RPBE": -0.92, "optB86b-vdW": -0.99}, "r²SCAN mean Bader charges, e": {"Zr": 2.0, "C": -2.0}, "r²SCAN chemical potentials, in eV from the pure elements'": {"Zr-rich (where C vacancies cost nothing)": {"Zr": -0.98, "C": -1.14}, "C-rich": {"Zr": -2.13, "C": 0.0}}}, "values": {"migration barrier, eV": {"r²SCAN": 4.82, "RPBE": 4.72, "optB86b-vdW": 4.88}, "vacancy's formation energy, eV": {"against pure Zr": {"r²SCAN": 8.07, "RPBE": 7.06, "optB86b-vdW": 8.17}, "Zr-rich (where C vacancies cost nothing)": {"r²SCAN": 7.08, "RPBE": 6.09, "optB86b-vdW": 7.38}, "C-rich": {"r²SCAN": 5.94, "RPBE": 5.21, "optB86b-vdW": 6.19}}, "activation energy with equilibrium vacancies, eV": {"Zr-rich (where C vacancies cost nothing)": {"r²SCAN": 8.83, "RPBE": 7.79, "optB86b-vdW": 9.04}, "C-rich": {"r²SCAN": 7.69, "RPBE": 6.91, "optB86b-vdW": 7.86}}, "the lone vacancy": "It rebuilds itself, which gains 1.78 eV in r²SCAN with the quicker settings. Empty or shared sites: Zr, C, C. An atom of C lies off the sites, 1.35 Å from an atom of C. An atom of C lies off the sites, 1.35 Å from an atom of C.", "binding energy of the lowest pair, eV": {"r²SCAN": 3.07, "RPBE": 3.03, "optB86b-vdW": 3.21}, "the path's highest hop that moves the guest": {"in which": "the guest moves 2.44 Å", "its top over the lowest pair, eV": {"r²SCAN": 3.72, "RPBE": 3.78, "optB86b-vdW": 3.86}}, "directions": "That barrier is for travel in all three dimensions."}, "rates": {"about": "Each is log₁₀ of a rate in s⁻¹, as ν exp(−E/kT) with that functional's energy. ν is 2.9 THz, the frequency in a sine-shaped well of the limiting hop's r²SCAN height, length and mass. That leaves out the entropy and the number of equivalent hops, which can add two or more decades, and an error of 0.1 eV is 0.75 decades at 400 °C.", "one pair's passages over the highest saddle": {"100 °C": {"r²SCAN": -52.6, "RPBE": -51.3, "optB86b-vdW": -53.4}, "400 °C": {"r²SCAN": -23.6, "RPBE": -22.9, "optB86b-vdW": -24.1}, "800 °C": {"r²SCAN": -10.2, "RPBE": -9.7, "optB86b-vdW": -10.5}}}, "the lowest form, in r²SCAN": {"form": "The guest is on a site of Zr, 0.13 Å from its centre. Empty or shared sites: C (2.4 Å from the guest), C (2.4 Å from the guest), Zr (3.5 Å from the guest). An atom of C (4.1 Å from the guest) lies off the sites, 1.46 Å from an atom of C. An atom of C (4.1 Å from the guest) lies off the sites, 1.46 Å from an atom of C.", "guest's nearest atoms' distances, Å": {"C": [2.33, 2.33, 2.38, 2.38]}, "guest's Bader charge, e": -0.29, "guest's Bader volume, Å³": 24.0, "guest's moment, μB": 0.0, "relaxation volume, Å³": -5.3, "atoms around the guest (x y z from it, Å)": "C -2.32 0.13 -0.14; C 2.32 0.14 -0.13; C 0.00 -2.37 -0.09; C 0.00 0.09 2.38; Zr 0.00 -2.26 2.26; Zr -2.32 -2.26 -0.10; Zr 2.32 0.10 2.26; Zr -2.32 0.10 2.27; Zr 2.32 -2.27 -0.10; Zr 0.00 -2.37 -2.43; Zr 0.00 2.43 2.38; Zr -2.39 2.43 -0.10; Zr 2.39 0.10 -2.43; Zr -2.40 0.08 -2.45; Zr 2.40 2.45 -0.08"}, "the highest saddle, in r²SCAN": {"on a hop in which": "an atom of Zr moves 2.04 Å", "guest's nearest atoms' distances, Å": {"C": [2.29, 2.35, 2.36, 2.36, 2.41], "Zr": [2.82]}, "guest's Bader charge, e": -0.06, "guest's Bader volume, Å³": 18.9, "guest's moment, μB": 0.01}, "path": {"about": "Energies here are r²SCAN's with the quicker settings, over form A, which is the lowest with the final ones.", "forms": {"A": {"energy, eV": 0.0, "form": "The guest is on a site of Zr, 0.13 Å from its centre. Empty or shared sites: C (2.4 Å from the guest), C (2.4 Å from the guest), Zr (3.5 Å from the guest). An atom of C (4.1 Å from the guest) lies off the sites, 1.46 Å from an atom of C. An atom of C (4.1 Å from the guest) lies off the sites, 1.46 Å from an atom of C."}, "B": {"energy, eV": 1.19, "form": "The guest is on a site of Zr, 0.08 Å from its centre. Empty or shared sites: C (2.4 Å from the guest), Zr (3.4 Å from the guest), C (5.3 Å from the guest). An atom of C (3.2 Å from the guest) lies off the sites, 1.49 Å from an atom of C. An atom of C (3.9 Å from the guest) lies off the sites, 1.5 Å from an atom of C."}, "C": {"energy, eV": 1.54, "form": "The guest is on a site of Zr, 0.13 Å from its centre. Empty or shared sites: C (2.2 Å from the guest), Zr (3.2 Å from the guest). An atom of C (3.4 Å from the guest) lies off the sites, 1.47 Å from an atom of C."}, "D": {"energy, eV": 1.56, "form": "The guest is on a site of Zr, 0.03 Å from its centre. Empty or shared sites: C (2.4 Å from the guest), Zr (3.3 Å from the guest). An atom of C (4.1 Å from the guest) lies off the sites, 1.35 Å from an atom of C."}, "E": {"energy, eV": 1.52, "form": "The guest is on a site of Zr, 0.04 Å from its centre. Empty or shared sites: C (2.3 Å from the guest), Zr (3.3 Å from the guest). An atom of C (4.5 Å from the guest) lies off the sites, 1.34 Å from an atom of C."}, "F": {"energy, eV": 1.42, "form": "The guest is on a site of Zr, 0.02 Å from its centre. Empty or shared sites: C (2.3 Å from the guest), Zr (3.3 Å from the guest). An atom of C (4.1 Å from the guest) lies off the sites, 1.34 Å from an atom of C."}, "G": {"energy, eV": 3.69, "form": "The guest lies off the sites, 0.93 Å from the nearest. Empty or shared sites: Zr (0.9 Å from the guest), C (1.9 Å from the guest), Zr (2.5 Å from the guest). An atom of C (2.1 Å from the guest) lies off the sites, 1.37 Å from an atom of C."}, "H": {"energy, eV": 4.02, "form": "The guest is on a site of Zr, 0.48 Å from its centre. Empty or shared sites: C (2.3 Å from the guest), Zr (3.3 Å from the guest). An atom of C (1.9 Å from the guest) lies off the sites, 1.26 Å from an atom of C."}, "I": {"energy, eV": 3.03, "form": "The guest is on a site of Zr, 0.66 Å from its centre. Empty or shared sites: C (2.3 Å from the guest), Zr (3.6 Å from the guest). An atom of C (2.1 Å from the guest) lies off the sites, 1.35 Å from an atom of C."}, "J": {"energy, eV": 2.99, "form": "The guest is on a site of Zr, 0.64 Å from its centre. Empty or shared sites: C (2.4 Å from the guest), Zr (3.7 Å from the guest). An atom of C (2.1 Å from the guest) lies off the sites, 1.33 Å from an atom of C."}, "K": {"energy, eV": 2.77, "form": "The guest is on a site of Zr, 0.48 Å from its centre. Empty or shared sites: C (2.2 Å from the guest), Zr (3.6 Å from the guest). An atom of C (1.9 Å from the guest) lies off the sites, 1.24 Å from an atom of C."}, "L": {"energy, eV": 1.22, "form": "The guest is on a site of Zr, 0.14 Å from its centre. Empty or shared sites: C (2.3 Å from the guest), Zr (3.4 Å from the guest). An atom of C (3.0 Å from the guest) lies off the sites, 1.34 Å from an atom of C."}, "M": {"energy, eV": 1.92, "form": "The guest is on a site of Zr, 0.16 Å from its centre. Empty or shared sites: C (2.3 Å from the guest), C (4.2 Å from the guest). An atom of C (2.9 Å from the guest) stands on a site of Zr. An atom of C (3.8 Å from the guest) lies off the sites, 1.35 Å from an atom of C."}, "N": {"energy, eV": 1.64, "form": "The guest is on a site of Zr, 0.18 Å from its centre. Empty or shared sites: C (2.2 Å from the guest), C (3.9 Å from the guest). An atom of C (3.4 Å from the guest) stands on a site of Zr. An atom of C (3.7 Å from the guest) lies off the sites, 1.41 Å from an atom of C."}, "O": {"energy, eV": 2.12, "form": "The guest is on a site of Zr, 0.05 Å from its centre. Empty or shared sites: C (2.3 Å from the guest), Zr (3.3 Å from the guest), C (4.0 Å from the guest). An atom of C (4.0 Å from the guest) lies off the sites, 1.39 Å from an atom of C. An atom of C (4.2 Å from the guest) lies off the sites, 1.33 Å from an atom of C."}, "P": {"energy, eV": 3.54, "form": "The guest is on a site of Zr, 0.01 Å from its centre. Empty or shared sites: C (2.4 Å from the guest), Zr (3.3 Å from the guest), C (4.1 Å from the guest), C (5.3 Å from the guest). An atom of C (3.6 Å from the guest) lies off the sites, 1.39 Å from an atom of C. An atom of C (4.3 Å from the guest) lies off the sites, 1.38 Å from an atom of C. An atom of C (4.5 Å from the guest) lies off the sites, 1.31 Å from an atom of C."}, "Q": {"energy, eV": 3.59, "form": "The guest is on a site of Zr, 0.03 Å from its centre. Empty or shared sites: C (2.3 Å from the guest), Zr (3.3 Å from the guest), C (4.1 Å from the guest), C (5.2 Å from the guest). An atom of C (4.0 Å from the guest) lies off the sites, 1.5 Å from an atom of C. An atom of C (4.4 Å from the guest) lies off the sites, 1.32 Å from an atom of C. An atom of C (4.5 Å from the guest) lies off the sites, 1.38 Å from an atom of C."}, "R": {"energy, eV": 3.93, "form": "The guest is on a site of Zr, 0.02 Å from its centre. Empty or shared sites: C (2.4 Å from the guest), Zr (3.3 Å from the guest), C (4.1 Å from the guest). An atom of C (4.2 Å from the guest) lies off the sites, 1.36 Å from an atom of C. An atom of C (4.6 Å from the guest) lies off the sites, 1.35 Å from an atom of C."}, "S": {"energy, eV": 4.25, "form": "The guest is on a site of Zr, 0.02 Å from its centre. Empty or shared sites: C (2.3 Å from the guest), Zr (3.3 Å from the guest), C (4.1 Å from the guest). An atom of C (4.6 Å from the guest) lies off the sites, 1.34 Å from an atom of C. An atom of C (4.7 Å from the guest) lies off the sites, 1.42 Å from an atom of C."}, "T": {"energy, eV": 4.1, "form": "The guest is on a site of Zr, 0.07 Å from its centre. Empty or shared sites: C (2.4 Å from the guest), Zr (3.4 Å from the guest), C (4.1 Å from the guest). An atom of C (4.6 Å from the guest) lies off the sites, 1.34 Å from an atom of C. An atom of C (4.9 Å from the guest) lies off the sites, 1.53 Å from an atom of C."}, "U": {"energy, eV": 4.63, "form": "The guest is on a site of Zr, 0.18 Å from its centre. Empty or shared sites: C (2.5 Å from the guest), Zr (3.5 Å from the guest), Zr (3.5 Å from the guest), C (4.3 Å from the guest), C (5.4 Å from the guest). An atom of Zr (2.8 Å from the guest) lies off the sites, 2.22 Å from an atom of C. An atom of C (4.6 Å from the guest) lies off the sites, 1.34 Å from an atom of C. An atom of C (4.6 Å from the guest) lies off the sites, 1.34 Å from an atom of C. An atom of C (4.7 Å from the guest) lies off the sites, 1.42 Å from an atom of C."}}, "hops": [{"from": "A", "to": "B", "in which": "an atom of C moves 2.83 Å", "top, eV": 1.8}, {"from": "B", "to": "C", "in which": "an atom of C moves 2.09 Å", "top, eV": 2.89}, {"from": "C", "to": "D", "in which": "an atom of C moves 0.72 Å and an atom of C moves 0.68 Å", "top, eV": 1.98}, {"from": "D", "to": "E", "in which": "an atom of C moves 1.24 Å", "top, eV": 2.11}, {"from": "E", "to": "F", "in which": "an atom of C moves 1.29 Å", "top, eV": 2.09}, {"from": "F", "to": "G", "in which": "the guest moves 2.44 Å", "top, eV": 3.71}, {"from": "G", "to": "H", "in which": "an atom of C moves 1.28 Å", "top, eV": 4.53}, {"from": "H", "to": "I", "in which": "an atom of C moves 0.84 Å", "top, eV": 4.31}, {"from": "I", "to": "J", "in which": "an atom of C moves 0.59 Å, an atom of C moves 0.58 Å and an atom of C moves 0.57 Å", "top, eV": 3.1}, {"from": "J", "to": "K", "in which": "an atom of C moves 0.84 Å", "top, eV": 3.45}, {"from": "K", "to": "L", "in which": "an atom of C moves 1.76 Å", "top, eV": 3.2}, {"from": "L", "to": "M", "in which": "an atom of C moves 1.91 Å", "top, eV": 2.68}, {"from": "M", "to": "N", "in which": "an atom of C moves 0.81 Å", "top, eV": 2.15}, {"from": "N", "to": "O", "in which": "an atom of C moves 0.76 Å and an atom of C moves 0.75 Å", "top, eV": 2.38}, {"from": "O", "to": "P", "in which": "an atom of C moves 1.11 Å and an atom of C moves 0.96 Å", "top, eV": 3.8}, {"from": "P", "to": "Q", "in which": "an atom of C moves 0.66 Å", "top, eV": 3.67}, {"from": "Q", "to": "R", "in which": "an atom of C moves 0.68 Å and an atom of C moves 0.59 Å", "top, eV": 4.08}, {"from": "R", "to": "S", "in which": "an atom of C moves 1.35 Å", "top, eV": 4.5}, {"from": "S", "to": "T", "in which": "an atom of C moves 0.56 Å and an atom of C moves 0.46 Å", "top, eV": 4.4}, {"from": "T", "to": "U", "in which": "an atom of Zr moves 2.04 Å", "top, eV": 4.76}, {"from": "U", "to": "U", "in which": "an atom of Zr moves 0.78 Å", "top, eV": 4.71}, {"from": "U", "to": "T", "in which": "an atom of Zr moves 2.04 Å", "top, eV": 4.76}, {"from": "T", "to": "S", "in which": "an atom of C moves 0.56 Å and an atom of C moves 0.46 Å", "top, eV": 4.4}, {"from": "S", "to": "R", "in which": "an atom of C moves 1.35 Å", "top, eV": 4.5}, {"from": "R", "to": "Q", "in which": "an atom of C moves 0.68 Å and an atom of C moves 0.59 Å", "top, eV": 4.08}, {"from": "Q", "to": "P", "in which": "an atom of C moves 0.66 Å", "top, eV": 3.67}, {"from": "P", "to": "O", "in which": "an atom of C moves 1.11 Å and an atom of C moves 0.96 Å", "top, eV": 3.8}, {"from": "O", "to": "N", "in which": "an atom of C moves 0.76 Å and an atom of C moves 0.75 Å", "top, eV": 2.38}, {"from": "N", "to": "M", "in which": "an atom of C moves 0.81 Å", "top, eV": 2.15}, {"from": "M", "to": "L", "in which": "an atom of C moves 1.91 Å", "top, eV": 2.68}, {"from": "L", "to": "C", "in which": "an atom of C moves 0.78 Å", "top, eV": 1.76}, {"from": "C", "to": "B", "in which": "an atom of C moves 2.09 Å", "top, eV": 2.89}, {"from": "B", "to": "A", "in which": "an atom of C moves 2.83 Å", "top, eV": 1.8}]}, "notes_on_the_results": {"doubts": ["A host atom's hop limits the path, and atoms can take wrong sites well under its top. Cycles with two host atoms on wrong sites weren't tried, so the barrier is an upper bound.", "The search stopped with hops still untried that might give a lower path."]}, "run_times": ["r²SCAN relaxation of the perfect supercell, in our DFT code (128 atoms): 56 s on 16 vCPUs (AMD EPYC).", "r²SCAN single points at the full cutoff, on the fine mesh with a search for lower electronic states, and on the coarse mesh, in our DFT code (128 atoms): 455 s on 16 vCPUs (AMD EPYC).", "single points in PBEsol, RPBE, optB86b-vdW, in our DFT code (128 atoms): 121 s on 8 vCPUs (AMD EPYC).", "relaxations of a reference crystal or molecule in each functional, in our DFT code, 8 runs (1 to 8 atoms): 5 to 15 s each on 8 vCPUs (AMD EPYC, Intel Xeon).", "a search for forms and paths with the learned potential PET-OMat-S 1.0, which only proposes structures (127 atoms): 2,289 s on 8 vCPUs (Intel Xeon).", "a stretch of the search for the lowest path, which is many r²SCAN relaxations and elastic bands, in our DFT code, 2 runs (127 atoms): 620 to 1,441 s each on one H100.", "a search for forms and paths with the learned potential PET-MAD-S 1.6, which only proposes structures (127 atoms): 17,841 s on 8 vCPUs (AMD EPYC 9755).", "r²SCAN single points at the full cutoff, on the fine mesh with a search for lower electronic states, and on the coarse mesh, in our DFT code, 7 runs (127 to 128 atoms): 31 to 61 s each on one H100.", "single points in PBEsol, RPBE, optB86b-vdW, in our DFT code, 3 runs (127 to 128 atoms): 10 to 52 s each on one H100.", "a search for single sites' forms with the learned potential PET-OMat-S 1.0, which only proposes structures, 2 runs (127 to 128 atoms): 99 to 346 s each on 4 vCPUs (AMD EPYC).", "r²SCAN relaxations of one site, in our DFT code, 2 runs (127 to 128 atoms): 142 to 669 s each on 8 vCPUs (AMD EPYC, AMD EPYC 9755)."]}